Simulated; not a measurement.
{"formula": "InAl3(BO3)4", "space_group": "R32", "property": "Seebeck coefficient against doping and temperature", "of": {"carriers": "electrons"}, "method": {"name": "Boltzmann equation at a constant relaxation time, on r²SCAN's bands with spin–orbit coupling", "program": "The DFT code and BoltzTraP2 26.3.1", "known_error": "In our only tests with gaps over 1 eV in r²SCAN, on three oxides and TiCoSb, whose gaps reach 2.2 eV, it fell short of all 14 measured coefficients, typically by a third."}, "notes": ["BoltzTraP2 interpolated the bands from 87 k-points that symmetry leaves distinct, and misses further points near the edges by about 1 meV.", "Each mass is that of one parabolic band with as many electrons and the same conductivity or Seebeck coefficient.", "The values without an axis are for grains of all orientations side by side.", "While one sign of carrier conducts, the coefficient depends on how the relaxation time changes with energy, and not on its length. The second set of values has scattering in proportion to the density of states, which in doped crystals missed measurements by more, nearly always falling short, and sometimes had the wrong sign.", "The highest power factor is sought among the dopings of 10¹⁷ to 10²¹ per cm³ that give the coefficient the carriers' own sign, and leave the Fermi level within 0.5 eV of the gap.", "Doping only moves the Fermi level in the static crystal's bands, which is crude at 10²¹ per cm³. Phonon drag and polarons are left out, and whether the crystal can be so doped or so heated isn't calculated.", "The remaining notes are on the crystal's structure and ground state.", "The gap in r²SCAN is typically 20 to 30% too narrow, by our tests."], "caution": "Some of these results are doubtful; see the notes after them.", "structure": {"cell": {"a": 9.249, "c": 7.129}, "sites": [["In", "3a", 0, 0, 0], ["Al", "9d", 0.556, 0, 0], ["B", "3b", 0, 0, 0.5], ["B", "9e", 0.446, 0, 0.5], ["O", "9e", 0.5932, 0, 0.5], ["O", "9e", 0.8513, 0, 0.5], ["O", "18f", 0.0324, 0.2145, 0.1828]], "relaxed_in": "r²SCAN", "starting_structure": "a calculated one from the Alexandria database"}, "values": {"net_doping_per_cm3": [1e+18, 1e+19, 1e+20, 1e+21], "seebeck_coefficient_microvolt_per_K": {"300 K": [-422, -230, -79, null], "600 K": [-513, -317, -140, -37], "900 K": [-568, -371, -185, -54]}, "seebeck_coefficient_with_scattering_by_density_of_states_microvolt_per_K": {"300 K": [-370, -183, -48, null], "600 K": [-460, -265, -94, 0], "900 K": [-511, -314, -131, -4]}, "seebeck_coefficient_by_axis_microvolt_per_K": {"a": {"300 K": [-422, -230, -79, null], "600 K": [-513, -317, -140, -37], "900 K": [-568, -371, -185, -55]}, "c": {"300 K": [-422, -230, -79, null], "600 K": [-513, -317, -140, -36], "900 K": [-568, -371, -184, -52]}}, "conductivity_over_relaxation_time_1e18_per_ohm_m_s": {"300 K": [0.047, 0.47, 4.4, null], "600 K": [0.045, 0.44, 4.2, 29], "900 K": [0.042, 0.42, 4.0, 28]}, "conductivity_over_relaxation_time_by_axis_1e18_per_ohm_m_s": {"a": {"300 K": [0.05, 0.49, 4.6, null], "600 K": [0.047, 0.46, 4.4, 30], "900 K": [0.044, 0.43, 4.1, 29]}, "c": {"300 K": [0.043, 0.43, 4.0, null], "600 K": [0.041, 0.4, 3.8, 26], "900 K": [0.038, 0.38, 3.6, 25]}}, "fermi_level_above_the_conduction_band_bottom_eV": {"300 K": [-0.06, 0.0, 0.13, null], "600 K": [-0.18, -0.06, 0.11, 0.49], "900 K": [-0.32, -0.14, 0.07, 0.48]}, "conductivity_mass_in_electron_masses": {"300 K": [0.59, 0.6, 0.64, null], "600 K": [0.63, 0.64, 0.67, 0.97], "900 K": [0.68, 0.68, 0.71, 1.0]}, "seebeck_mass_in_electron_masses": {"300 K": [0.57, 0.57, 0.59, null], "600 K": [0.58, 0.58, 0.59, 0.62], "900 K": [0.59, 0.6, 0.6, 0.61]}, "highest_power_factor_over_relaxation_time_1e10_W_per_m_K2_s": {"300 K": 3.1, "600 K": 8.2, "900 K": 14}, "doping_at_that_power_factor_per_cm3": {"300 K": 4e+19, "600 K": 1e+20, "900 K": 2e+20}, "seebeck_coefficient_at_that_power_factor_microvolt_per_K": {"300 K": -137, "600 K": -140, "900 K": -144}, "gap_of_these_bands_eV": 3.69}, "ground_state": {"method": "r²SCAN", "program": "dft", "energy_above_hull_meV_per_atom": 10, "magnetic_order": "none"}, "notes_on_the_results": {"notes": ["The bands have a gap of 3.69 eV, against a gap of 3.69 eV without spin–orbit coupling.", "Within 0.3 eV of their bottom, the conduction bands have minima at Γ (one valley).", "A null Seebeck coefficient at one doping is where the Fermi level would lie over 0.5 eV beyond the gap, which wasn't calculated."]}, "run_times": {"this_property": ["r²SCAN+SOC single point with band energies, 3 runs (20 atoms, 4×4×4 k-mesh): from 12 s (bands at 34 k-points) to 22 s (bands at 77 k-points) on 16 vCPUs (AMD EPYC), summing to 46 s.", "BoltzTraP2, band interpolation and Boltzmann transport (20 atoms, 20 bands, 87 irreducible k-points): 8 s on 4 vCPUs (AMD EPYC).", "BoltzTraP2, band interpolation and search for valleys (20 atoms, 20 bands, 87 irreducible k-points): 3 s on 4 vCPUs (AMD EPYC).", "Together these used 13 vCPU-minutes."]}}